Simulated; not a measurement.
{"formula": "La8In2Bi", "space_group": "C2/m", "property": "relaxed structure and formation energy", "method": {"name": "r²SCAN", "program": "dft", "known_error": "On alloys and other crystals with few anions or none in our tests, it missed measured formation enthalpies by 0.05 eV per atom and volumes by 1.5% on average. Its competing phases and elements may have used any of our builds. Put on one zero, their energies agreed within 0.13 meV per atom in nine of ten, but about one magnetic run in fifty ended in another state."}, "notes": ["The values with spin–orbit coupling rest on a further run, with no atom moved. All the others leave it out.", "The hull is built from a list of measured and predicted phases of these elements, in the same method. Most of those were relaxed by a learned potential and then loosely by DFT, which in a few left the potential's cell as it was.", "Without spin–orbit coupling, which lowers free atoms of Tl, Pb, Bi and Po, the cohesive energy is too high.", "The states at the Fermi level are averaged over about 0.1 eV.", "A label such as La1 counts that element's sites, in the structure's order.", "Our list of phases has no other structure of this formula, so none was compared."], "structure": {"cell": {"a": 18.308, "b": 5.055, "c": 8.492, "beta": 110.62}, "sites": [["La", "4i", 0.1003, 0, 0.4386], ["La", "4i", 0.1723, 0, 0.9233], ["La", "4i", 0.3446, 0, 0.761], ["La", "4i", 0.4456, 0, 0.2626], ["In", "4i", 0.2803, 0, 0.3304], ["Bi", "2a", 0, 0, 0]], "relaxed_in": "r²SCAN", "before_relaxation": {"source": "a calculated one from the Alexandria database", "space_group": "C2/m", "cell": {"a": 18.077, "b": 5.105, "c": 8.444, "beta": 110.68}, "sites": [["La", "4i", 0.0987, 0, 0.4483], ["La", "4i", 0.1759, 0, 0.9247], ["La", "4i", 0.3497, 0, 0.7787], ["La", "4i", 0.4494, 0, 0.2604], ["In", "4i", 0.28, 0, 0.339], ["Bi", "2a", 0, 0, 0]]}}, "values": {"formation_energy_eV_per_atom": -0.451, "energy_above_hull_meV_per_atom": 84, "cohesive_energy_eV_per_atom": 3.95, "band_gap_eV": 0.0, "states_at_fermi_level_per_eV_per_atom": 1.09, "unenhanced_sommerfeld_coefficient_mJ_per_K2_per_mol_of_atoms": 2.57, "density_g_per_cm3": 7.0, "volume_Å3_per_atom": 33.43, "magnetic_order": "none", "list_of_orders": [{"order": "parallel spins", "energy_meV_per_magnetic_atom": -1.1}, {"order": "no moments", "energy_meV_per_magnetic_atom": 0}], "formation_energy_with_spin_orbit_eV_per_atom": -0.445, "band_gap_with_spin_orbit_eV": 0.0, "states_at_fermi_level_with_spin_orbit_per_eV_per_atom": 1.09, "dimensions_of_bonding": 3, "is_polar": false, "nearest_neighbours_Å": {"La–In": 3.27, "La–La": 3.34, "La–Bi": 3.44}, "neighbours": {"La1": "8 La at 3.39 to 4.16 Å, 3 In (2 at 3.46 and 1 at 3.72 Å) and 1 Bi at 3.53 Å", "La2": "3 In (1 at 3.32 and 2 at 3.62 Å), 8 La at 3.34 to 3.86 Å and 1 Bi at 3.44 Å [cuboctahedron]", "La3": "3 In (2 at 3.31 and 1 at 3.42 Å), 7 La at 3.39 to 4.00 Å and 2 Bi at 3.81 Å", "La4": "1 In at 3.27 Å, 9 La at 3.34 to 4.00 Å and 2 Bi at 3.73 Å [cuboctahedron]", "In": "10 La at 3.27 to 3.72 Å", "Bi": "12 La at 3.44 to 3.81 Å [cuboctahedron]"}, "lowest_mixture_of_other_formulas": [{"formula": "La3In", "space_group": "P6_3/mmc", "share_of_atoms": 0.727, "formation_energy_eV_per_atom": -0.392, "structure_is_by_analogy": true}, {"formula": "La2Bi", "space_group": "I4/mmm", "share_of_atoms": 0.273, "formation_energy_eV_per_atom": -0.917, "structure_is_from": "the Materials Project"}], "energy_above_that_mixture_meV_per_atom": 84}, "notes_on_the_results": {"notes": ["DFT reaches this structure both by itself and after a learned potential has taken the relaxation's first steps. No distortion of lower symmetry was looked for, except any that an order of spins or orbitals brings, so the crystal may be unstable against one.", "The formation energy is relative to double hcp La, tetragonal In and rhombohedral Bi.", "The La₃In in the mixture lies 6 meV per atom below a measured form, which is in space group Pm-3m (COD 1538828).", "This is the lowest state found from 11 collinear starts. The list's distances and energies, per magnetic atom, are from rougher runs with fewer k-points, on the structure relaxed from parallel spins. With the two compared states relaxed and with the full k-points, the lowest of them loses its moments. The atoms that count as magnetic here are half of the La."]}, "run_times": {"relaxation_and_ground_state": ["The learned potential PET-MAD, first guess at the structure, which DFT may not use (11 atoms): 12 s on 4 vCPUs (AMD EPYC).", "r²SCAN single point, 5 runs (11 atoms): from 22 s (98 k-points, light settings) to 39 s (24 k-points, spin-polarised) on 4 vCPUs, summing to 2.5 min.", "r²SCAN single point, 20 runs: from 11 s (11 atoms, 96 k-points, spin-polarised, light settings) to 92 s (11 atoms, 270 k-points, spin-polarised) on 16 vCPUs, summing to 12 min.", "r²SCAN relaxation, 5 runs (11 atoms, spin-polarised): from 63 s (48 k-points, 7 steps) to 3.0 min (120 k-points, 9 steps) on 16 vCPUs, summing to 9.5 min.", "r²SCAN single point with band energies (11 atoms, 135 k-points, bands at 204 k-points): 22 s on 16 vCPUs (AMD EPYC).", "r²SCAN single point with density of states (11 atoms, 72 k-points, 576-point k-mesh for the density of states): 11 s on 16 vCPUs (AMD EPYC).", "r²SCAN+SOC single point with density of states (11 atoms, 72 k-points, 576-point k-mesh for the density of states): 1.8 min on 16 vCPUs (AMD EPYC).", "Together these used 6.5 vCPU-hours."]}}